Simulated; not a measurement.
{"formula": "Sc7C5", "space_group": "C2/m", "property": "surface energy and work function", "of": {"face": "(1 0 -2)", "termination": "C, with C at 0.78 Å and Sc at 0.93 Å beneath it as cut"}, "method": {"name": "r²SCAN on a slab", "program": "dft", "known_error": "In our r²SCAN tests, work functions were 0.2 eV too low on average and up to 0.7 (37 faces of 16 crystals), and five elements' mean surface energies within 21% of measurement; compounds' are untested."}, "notes": ["The surface stress is rough: in our test on one face of a metal, it went from 0.8 to 1.9 N/m with the mesh and the thickness.", "The cut parts a slightly buckled plane of atoms, and a face that ends in the whole plane can have very different values.", "The slab is bare and stoichiometric. A learned potential (PET-OMat) chose its cut and starting positions, from which r²SCAN relaxed it, with its middle held. A reconstruction may have been missed, and no other thickness was tried."], "caution": "Some of these results are doubtful; see the notes after them.", "structure": {"cell": {"a": 10.917, "b": 3.316, "c": 9.795, "beta": 106.17}, "sites": [["Sc", "2a", 0, 0, 0], ["Sc", "4i", 0.1511, 0, 0.5542], ["Sc", "4i", 0.2347, 0, 0.8642], ["Sc", "4i", 0.4541, 0, 0.714], ["C", "2d", 0, 0.5, 0.5], ["C", "4i", 0.1913, 0, 0.309], ["C", "4i", 0.3849, 0, 0.0746]], "relaxed_in": "r²SCAN", "starting_structure": "a calculated one from the Alexandria database", "slab": {"atoms": 60, "thickness_A": 12.1, "surface_cell": {"a": 3.32, "b": 21.3, "gamma": 90.0}}}, "values": {"surface_energy_J_per_m2": 1.11, "work_function_eV": 3.53, "tensile_surface_stress_averaged_over_directions_N_per_m": 0.4, "outer_atoms_move_out_from_slab_middle_A": {"C": -1.93}}, "ground_state": {"method": "r²SCAN", "program": "dft", "energy_above_hull_meV_per_atom": 83, "magnetic_order": "none"}, "notes_on_the_results": {"notes": ["Relaxing forms new C–C bonds of 1.48 Å.", "It moves C atoms by up to 1.9 Å, so the values are of a face that has rearranged, and may no longer end as it was cut.", "The cut breaks 31.2 Sc–Sc (2.92 to 3.42 Å) and 19.8 Sc–C (2.25 to 2.65 Å) bonds per nm², besides 2.8 Sc–C (3.16 Å) contacts, for the two new faces together."]}, "run_times": {"this_property": ["The learned potential PET-OMat, first guess at the structure, which DFT may not use (12 atoms): 11 s on 4 vCPUs (Intel Xeon).", "The learned potential PET-OMat, screening and relaxations of candidate slabs, 3 runs (at most 112 atoms): from 60 s (1 face) to 9.0 min (14 faces) on 16 vCPUs, summing to 11 min.", "r²SCAN relaxation in a fixed cell, 4 runs (cell with vacuum): from 48 s (24 atoms, 121 k-points, 5 steps) to 2.6 min (48 atoms, 33 k-points, 7 steps) on 16 vCPUs (AMD EPYC), summing to 7.1 min.", "r²SCAN single point (48 atoms, 68 k-points, cell with vacuum): 7 s on one H100 GPU.", "r²SCAN single point, 3 runs (12 atoms): from 2.6 min (1,190 k-points) to 3.0 min (1,428 k-points) on 4 vCPUs (Intel Xeon), summing to 8.2 min.", "r²SCAN single point, 4 runs: from 65 s (24 atoms, 170 k-points, cell with vacuum) to 91 s (60 atoms, 51 k-points, cell with vacuum) on 16 vCPUs (AMD EPYC), summing to 5.3 min.", "Together these used 6.9 vCPU-hours and 7 s of an H100.", "These runs were for 4 cuts of its faces together."]}}